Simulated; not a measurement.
{"film": "amorphous Hf₂Si₂O₅N₂", "gas": "HCl", "bond": "Hf–O", "reaction": "Hf–O + HCl → Hf–Cl + H–O", "method": "Plane-wave PAW DFT in VASP 6.6.1, at Γ, in fixed periodic cells with one molecule and no spin. The learned potential PET-MAD, with D3(BJ), proposed paths from each bond's roomiest sides, chose the bonds that DFT repeats, and chose the optimiser's steps. r²SCAN+rVV10 converged every minimum and saddle on its own forces at 400 eV, and relaxed down both sides of each saddle. Vibrations, and the energies that an outcome or a doubt quotes, are also at those settings. The other energies are single points at those structures, at 600 eV and with harder PAW datasets for most non-metals, in r²SCAN+rVV10, r²SCAN, rev-vdW-DF2 and PBE0-D3(BJ), of which the last three may prefer other structures. The top and the products were also tried as a triplet and with opposed spins, in r²SCAN+rVV10.", "cells": "The film is modelled by 6 periodic cells, with no surface, which were chosen from 12 for a low energy, a wide gap and few dangling bonds. First the learned potential PET-MAD-S 1.6 quenched them from the melt at a median of about 70 K/ps, with springs to keep hot anions from pairing. r²SCAN, in an earlier build of our DFT code, then aged each by keeping whichever of over 100 local disturbances lowered it, and r²SCAN+rVV10 relaxed it to zero stress. This record uses 3 of them, with their atoms relaxed again in VASP.", "atoms_in_a_cell": {"Hf": 20, "N": 20, "O": 50, "Si": 20}, "check_against_measurements": "These reactions missed our check against the literature, which is thin, and covers only H₂O and H₂ at Si–O, Ge–O, Si–Si and Si–N. With zero-point energies, r²SCAN+rVV10's lowest energies of reaction were 0.5 to 1.6 eV under four measured enthalpies, in silica, a sodium silicate and amorphous silicon, with one sign right. That mean error of 1.1 eV, or 530% of their size, misses both our first mark of 35% and the looser 0.3 eV that replaced it. Looking afterwards, we found each measured value between our lowest and typical ones, so these quickly made cells' most strained bonds are probably weaker than those that such measurements see. Only two of three measured orders were right, as H₂ came out harder to free from silicon than from its nitride. Two barriers met their mark of 25% on average, which says little: H₂'s release from silicon was 36% too high, and SiO₂'s typical barrier for H₂O matched a value that a model only extrapolates from the growth of cracks.", "known_errors": "In 14 such reactions of small molecules, all four functionals put the top too low against CCSD(T), by 0.16 to 0.23 eV on average (12 to 18%). So their agreement doesn't bound the error, and a rate may be 10³ to 10⁴ times too high at 25 °C, though tunnelling would raise the true one. Their energies of reaction were 0.03 to 0.05 eV off (4 to 8%). At 26 bonds in films, none of them a sulphide or selenide, our second DFT code agreed in r²SCAN+rVV10 to about 0.01 eV (1 to 2%). So did a 2×2×2 mesh, but for In₂O₃ and silicon's Si–Si, where it was 0.05 to 0.08 eV higher (3 to 13%). The search can miss the molecule's lowest pose near a bond, which leaves a barrier too low. The rest is by the learned potential. In a cell twice as wide, tops moved by 0.05 eV on average (3%) and products by 0.08 eV (13%), mostly down. The choice of random bonds leaves a typical value unsure by about 0.2 eV (11% of a top, and 27% of an energy of reaction), and a lowest value depends on these cells' few most strained bonds. The search is less sure in a film with a metal. In three of six such cases, twice the effort found a top or products 0.3 to 0.4 eV lower (about half the lowest values' mean size). It moved medians by up to 0.4 eV (45% of their mean size) for H₂O, and by up to 1.9 eV (160%) for HBr in Al₂O₃, so a large molecule's typical values in a dense film mean little.", "definitions": "The molecule H–Y splits across one of the film's bonds M–X, to give M–Y and X–H. Here M is Hf, X is O, and Y is the molecule's Cl. At a metal, Y usually ends among several cations, of which M is only one and needn't be the nearest, so a film's different bonds can give much the same products. Energies over the free gas include the strain of making room in a cell of fixed volume, which a surface would spare, and which can outweigh the bonds' own energies in a dense film or for a large molecule. The molecule reacts alone, inside the film. A second molecule, a surface, a charge or a radical can lower the barrier greatly. Other reactions, as where H goes to an atom that isn't bonded to M, weren't searched, and may be easier or end lower. These products too may lie lower once they have moved further apart. The top is the path's highest saddle, and the barrier counts from the lowest minimum found before it, which is usually the intact molecule near the bond or bound to M. Its way through the film to that minimum isn't included, and may be the slower step. The potential also proposed other forms of the molecule and of the products near the path's two ends, and the ways between those and the path weren't followed. The energy of reaction is that of the products' lowest form found. Where the film relaxed lower once the gas was taken away, energies count from that. Rates are for one bond, by harmonic transition-state theory, with no tunnelling or back reaction. Only the molecule, M, X and X's own H vibrate, none more softly than 60 cm⁻¹. A prefactor goes with the barrier as given, and so holds the zero-point term. The rate at 1 bar is the rate once there times the chance that a molecule is there, in equilibrium with an ideal gas, and free energies have each gas at 1 bar. The film needn't last at these temperatures.", "search": "The cells have 244 such bonds. The potential searched 24 at random, and 24 more whose tops or products were their cell's lowest in a quicker look at the rest. At the random ones it found products that didn't last at 8, the molecule splitting at another bond first at 7, the molecule falling apart once it was put there at 5, a saddle at 3 and no path at 1. Those counts aren't DFT's.", "summary_eV": {"the lowest top over the free gas": {"r²SCAN+rVV10": 0.21, "r²SCAN": 0.58, "rev-vdW-DF2": 0.36, "PBE0-D3(BJ)": 0.21, "note": "Of the 7 bonds studied, the molecule falls apart from a start with the bond already open at 1, splits at another bond first at 3 and falls apart with no barrier once it's put there at 2. The lowest start from which it falls apart lies about 0.8 eV over the free gas, in r²SCAN+rVV10. By the potential, the molecule splits at another bond first at 7 of 24 random bonds, so it may have easier ways to react. M and X stay bonded."}, "the barrier at the bond with the lowest top": {"r²SCAN+rVV10": 0.08, "r²SCAN": 0.08, "rev-vdW-DF2": 0.08, "PBE0-D3(BJ)": 0.08, "note": "Of the 7 bonds studied, the molecule falls apart from a start with the bond already open at 1, splits at another bond first at 3 and falls apart with no barrier once it's put there at 2. By the potential, the molecule splits at another bond first at 7 of 24 random bonds, so it may have easier ways to react. M and X stay bonded."}, "the lowest energy of reaction": {"r²SCAN+rVV10": -1.92, "r²SCAN": -1.51, "rev-vdW-DF2": -1.68, "PBE0-D3(BJ)": -1.89, "note": "M and X stay bonded."}, "a typical top over the free gas": {"note": "Of the 3 typical bonds studied, the molecule falls apart from a start with the bond already open at 1, splits at another bond first at 1 and falls apart with no barrier once it's put there at 1."}, "a typical barrier": {"note": "None is given at a metal, where it would mostly measure dragging a bound molecule from another cation to a crowded bond."}, "a typical energy of reaction": {"r²SCAN+rVV10": 0.09, "r²SCAN": 0.48, "rev-vdW-DF2": 0.29, "PBE0-D3(BJ)": -0.03, "note": "It's over 3 bonds. The potential found a path of this reaction's own at only 8 of 24 random bonds. M and X stay bonded at 1 of them. A doubt at one of them: With the gas taken from the path's start, the film relaxes to a form 0.48 eV over its first, so energies over the bare film may be too high by as much."}}, "methods_agree_on": {"the sign of the lowest energy of reaction": true, "the sign of a typical energy of reaction": false, "the order of their energies of reaction": true}, "bonds": [{"cell": 1, "atoms_M_and_X": [15, 64], "chosen_for": "being typical", "outcome": "With the bond already open, the molecule falls apart. It was let go from a structure that the potential had relaxed with the molecule held together, which is no minimum, and which r²SCAN+rVV10 at 400 eV puts about 1.7 eV over the free gas. ", "over_the_free_gas_and_the_bare_film_eV": {"products": {"r²SCAN+rVV10": 0.21, "r²SCAN": 0.61, "rev-vdW-DF2": 0.42, "PBE0-D3(BJ)": 0.11}}, "r²SCAN+rVV10": {"zero-point_energies_to_add_eV": {"products": 0.16}, "bare_film": {"M's_neighbours_Å": "O 2.09, N 2.17, N 2.21, O 2.22, O 2.32, O 2.33, N 2.46, O 2.54", "X's_neighbours_Å": "Si 1.66, Hf 2.07, Hf 2.33", "angles_at_X_from_M_degrees": [92, 100], "distances_Å": {"M–X": 2.33}, "Bader_charges": {"M": 2.54, "X": -1.48}, "gap_at_Γ_eV": {"r²SCAN+rVV10": 3.65, "PBE0-D3(BJ)": 5.32}}, "products": {"distances_Å": {"M–X": 2.97, "M–Y": 2.65, "Y–H": 2.35, "X–H": 0.97}, "Bader_charges": {"M": 2.53, "X": -1.46, "Y": -0.71, "H": 0.64}, "Y's_neighbours_Å": "Hf 2.63, Hf 2.65, Hf 3.21", "other_bonds_changed": {"made": {"Hf–N": 2, "Hf–O": 1, "Hf–Cl(Y)": 1}, "parted": {"Hf–N": 1, "Hf–O(X)": 1, "Hf(M)–N": 1, "Hf–O": 1}}, "gap_at_Γ_eV": {"r²SCAN+rVV10": 3.47, "PBE0-D3(BJ)": 5.16}}, "atoms_about_M_in_the_products_Å": "Hf(M) 0.00 0.00 0.00; O 1.11 -1.57 0.73; N -1.19 -0.61 1.68; N -0.14 1.95 0.88; O 0.32 1.28 -1.73; O -0.99 -1.69 -1.02; O -2.25 0.30 -0.61; Cl(Y) 2.60 0.56 0.03; O(X) 1.27 0.28 2.67; Si 0.48 1.75 2.46; Hf 0.04 -2.09 2.38; H(H) 2.18 0.22 2.32; Hf 3.02 -2.02 -0.24; N -0.84 1.51 3.54; O 2.56 3.29 0.28; O 1.59 2.89 2.95; N 4.31 -0.99 -1.38; O 3.91 1.35 3.25; O 4.97 1.92 1.14; O 3.05 -0.83 4.64; Si 3.45 0.70 4.71", "rates": {"25 °C": {"free_energy_of_reaction_eV": 0.81}, "400 °C": {"free_energy_of_reaction_eV": 1.4}, "900 °C": {"free_energy_of_reaction_eV": 2.16}}}, "doubts": ["Some of these results are doubtful; see the notes after them."], "notes_on_the_results": {"doubts": ["With the gas taken from the path's start, the film relaxes to a form 0.48 eV over its first, so energies over the bare film may be too high by as much."]}}, {"cell": 2, "atoms_M_and_X": [1, 86], "chosen_for": "a low top", "outcome": "By DFT, the molecule splits at another bond first, so only these products are given, as DFT relaxed them from the potential's. M and X stay bonded in the products.", "over_the_free_gas_and_the_bare_film_eV": {"products": {"r²SCAN+rVV10": -1.16, "r²SCAN": -0.78, "rev-vdW-DF2": -1.02, "PBE0-D3(BJ)": -1.1}}, "r²SCAN+rVV10": {"zero-point_energies_to_add_eV": {"products": 0.15}, "bare_film": {"M's_neighbours_Å": "N 1.98, O 2.01, O 2.04, N 2.08, O 2.13", "X's_neighbours_Å": "Hf 2.04, Hf 2.06, Hf 2.10", "angles_at_X_from_M_degrees": [100, 143], "distances_Å": {"M–X": 2.04}, "Bader_charges": {"M": 2.5, "X": -1.29}, "gap_at_Γ_eV": {"r²SCAN+rVV10": 3.14, "PBE0-D3(BJ)": 4.85}}, "products": {"distances_Å": {"M–X": 2.24, "M–Y": 2.53, "Y–H": 2.42, "X–H": 0.98}, "Bader_charges": {"M": 2.54, "X": -1.34, "Y": -0.72, "H": 0.65}, "Y's_neighbours_Å": "Hf 2.53", "gap_at_Γ_eV": {"r²SCAN+rVV10": 2.9, "PBE0-D3(BJ)": 4.56}}, "atoms_about_M_in_the_products_Å": "Hf(M) 0.00 0.00 0.00; O -1.38 -0.78 1.17; N -0.61 1.87 0.65; N -0.53 0.17 -2.01; O 0.90 -0.09 1.96; O(X) 2.16 0.58 -0.16; H(H) 2.44 -0.34 -0.32; Cl(Y) 0.98 -2.26 -0.55; Hf 2.33 1.29 1.93; O 1.60 2.65 -2.21; O 3.29 0.28 -2.40; O 2.92 2.84 0.58; Hf 3.54 1.87 -1.31; N 4.00 0.05 2.03", "rates": {"25 °C": {"free_energy_of_reaction_eV": -0.59}, "400 °C": {"free_energy_of_reaction_eV": -0.04}, "900 °C": {"free_energy_of_reaction_eV": 0.66}}}}, {"cell": 2, "atoms_M_and_X": [4, 73], "chosen_for": "a low top", "outcome": "Once put beside the bond, the molecule falls apart with no barrier. It was let go from a structure that the potential had relaxed with the molecule held together, which is no minimum, and which r²SCAN+rVV10 at 400 eV puts about 0.8 eV over the free gas. M and X stay bonded in the products.", "over_the_free_gas_and_the_bare_film_eV": {"products": {"r²SCAN+rVV10": -0.65, "r²SCAN": -0.27, "rev-vdW-DF2": -0.46, "PBE0-D3(BJ)": -0.71}}, "r²SCAN+rVV10": {"zero-point_energies_to_add_eV": {"products": 0.17}, "bare_film": {"M's_neighbours_Å": "O 1.98, N 2.01, N 2.10, O 2.23, O 2.24", "X's_neighbours_Å": "Si 1.68, Hf 2.10, Hf 2.24", "angles_at_X_from_M_degrees": [110, 112], "distances_Å": {"M–X": 2.24}, "Bader_charges": {"M": 2.42, "X": -1.52}, "gap_at_Γ_eV": {"r²SCAN+rVV10": 3.14, "PBE0-D3(BJ)": 4.85}}, "products": {"distances_Å": {"M–X": 2.34, "M–Y": 2.59, "Y–H": 2.38, "X–H": 0.98}, "Bader_charges": {"M": 2.46, "X": -1.48, "Y": -0.72, "H": 0.67}, "Y's_neighbours_Å": "Hf 2.54, Hf 2.59", "other_bonds_changed": {"made": {"Hf–Cl(Y)": 1, "Hf–O": 2}, "parted": {"Hf–N": 1, "Hf–O(X)": 1, "Hf–O": 1}}, "gap_at_Γ_eV": {"r²SCAN+rVV10": 3.17, "PBE0-D3(BJ)": 4.88}}, "atoms_about_M_in_the_products_Å": "Hf(M) 0.00 0.00 0.00; O -1.08 1.21 -1.23; N -1.35 -1.39 -0.69; N -1.02 1.25 1.37; O 1.59 0.45 -1.62; O(X) 1.72 0.70 1.43; Cl(Y) 0.03 -1.46 2.14; H(H) 1.57 0.34 2.33; N 1.41 -2.93 0.05; N 2.04 2.74 -0.23; Si 2.27 2.27 1.36; Si -0.86 1.41 3.08; O 0.42 0.68 3.85; O 1.41 3.44 2.12; O -2.19 -3.19 1.90; Hf -2.09 -1.65 3.54; Si 1.56 -3.92 1.47; N 2.44 -3.12 2.69; O 3.67 2.24 2.15; O 4.40 -0.38 2.38", "rates": {"25 °C": {"free_energy_of_reaction_eV": -0.04}, "400 °C": {"free_energy_of_reaction_eV": 0.57}, "900 °C": {"free_energy_of_reaction_eV": 1.35}}}, "doubts": ["Some of these results are doubtful; see the notes after them."], "notes_on_the_results": {"doubts": ["With the gas taken from the path's start, the film relaxes to a form 0.43 eV over its first, so energies over the bare film may be too high by as much."]}}, {"cell": 2, "atoms_M_and_X": [5, 57], "chosen_for": "low products", "outcome": "By the potential, the molecule splits at another bond first, so only these products are given, as DFT relaxed them from the potential's. M and X stay bonded in the products.", "over_the_free_gas_and_the_bare_film_eV": {"products": {"r²SCAN+rVV10": -1.92, "r²SCAN": -1.51, "rev-vdW-DF2": -1.68, "PBE0-D3(BJ)": -1.89}}, "r²SCAN+rVV10": {"zero-point_energies_to_add_eV": {"products": 0.14}, "bare_film": {"M's_neighbours_Å": "O 1.96, O 2.02, O 2.07, O 2.21, O 2.24, O 2.24", "X's_neighbours_Å": "Hf 1.89, Hf 1.96", "angles_at_X_from_M_degrees": [147], "distances_Å": {"M–X": 1.96}, "Bader_charges": {"M": 2.64, "X": -1.21}, "gap_at_Γ_eV": {"r²SCAN+rVV10": 3.14, "PBE0-D3(BJ)": 4.85}}, "products": {"distances_Å": {"M–X": 2.16, "M–Y": 2.6, "Y–H": 4.37, "X–H": 1.02}, "Bader_charges": {"M": 2.64, "X": -1.32, "Y": -0.67, "H": 0.65}, "Y's_neighbours_Å": "Hf 2.53, Hf 2.60", "other_bonds_changed": {"made": {"Hf–O": 1, "Hf–Cl(Y)": 1}, "parted": {"Hf–O": 1}}, "gap_at_Γ_eV": {"r²SCAN+rVV10": 3.26, "PBE0-D3(BJ)": 4.96}}, "atoms_about_M_in_the_products_Å": "Hf(M) 0.00 0.00 0.00; O 0.93 1.45 -1.12; O -0.06 1.57 1.34; O(X) 0.68 -1.90 -0.77; O 2.14 0.06 0.51; O 0.15 -1.13 1.89; O -0.74 -0.20 -2.27; H(H) 1.39 -1.50 -1.39; Cl(Y) -2.33 -0.81 0.81; O -2.23 2.08 0.18; O 2.32 -0.47 -2.24; Hf -1.26 -2.56 2.27; Hf -0.19 -3.65 -1.34; O -0.44 -3.91 0.78; O -2.21 -3.29 -0.83; O -0.77 -3.11 -3.08; O -4.46 0.61 -0.47; O 3.47 -2.83 -0.91; Hf 3.93 -1.85 -2.59", "rates": {"25 °C": {"free_energy_of_reaction_eV": -1.34}, "400 °C": {"free_energy_of_reaction_eV": -0.73}, "900 °C": {"free_energy_of_reaction_eV": 0.05}}}}, {"cell": 3, "atoms_M_and_X": [2, 55], "chosen_for": "being typical", "outcome": "By DFT, the molecule splits at another bond first, so only these products are given, as DFT relaxed them from the potential's.", "over_the_free_gas_and_the_bare_film_eV": {"products": {"r²SCAN+rVV10": -0.26, "r²SCAN": 0.1, "rev-vdW-DF2": 0.05, "PBE0-D3(BJ)": -0.44}}, "r²SCAN+rVV10": {"zero-point_energies_to_add_eV": {"products": 0.17}, "bare_film": {"M's_neighbours_Å": "O 1.93, O 1.95, N 2.15, O 2.22, O 2.35, N 2.38", "X's_neighbours_Å": "Si 1.66, Hf 2.22, Hf 2.32", "angles_at_X_from_M_degrees": [93, 135], "distances_Å": {"M–X": 2.22}, "Bader_charges": {"M": 2.6, "X": -1.51}, "gap_at_Γ_eV": {"r²SCAN+rVV10": 3.23, "PBE0-D3(BJ)": 4.96}}, "products": {"distances_Å": {"M–X": 2.84, "M–Y": 2.63, "Y–H": 4.55, "X–H": 1.01}, "Bader_charges": {"M": 2.58, "X": -1.48, "Y": -0.67, "H": 0.65}, "Y's_neighbours_Å": "Hf 2.63, Hf 2.73, Hf 2.77", "other_bonds_changed": {"made": {"Hf–Cl(Y)": 2}, "parted": {"Hf–N": 1}}, "gap_at_Γ_eV": {"r²SCAN+rVV10": 3.46, "PBE0-D3(BJ)": 5.2}}, "atoms_about_M_in_the_products_Å": "Hf(M) 0.00 0.00 0.00; O -0.23 1.67 -1.00; O 1.57 0.89 0.83; N -2.11 -0.31 0.25; O 0.43 -0.61 -2.02; N -0.48 -2.23 -0.35; Cl(Y) 0.95 -1.54 1.90; O(X) -1.11 1.58 2.09; Si -2.07 -2.10 0.21; Si 0.17 -2.28 -1.90; H(H) -1.33 2.38 1.52; Hf -2.82 -0.25 2.21; O -1.22 -0.90 3.36; Hf 0.93 -3.87 0.39; O 1.29 2.10 3.20; Si -0.31 2.22 3.44; O -1.30 4.01 0.98; N -4.11 1.38 1.39; Hf -0.85 -2.96 3.39; O 2.47 -3.78 1.84; O -0.61 1.41 4.79; O -3.16 0.63 4.04; O 1.09 -2.64 4.45; N -0.79 3.86 3.55; Si -1.01 4.97 2.24; O -3.38 3.50 3.01", "rates": {"25 °C": {"free_energy_of_reaction_eV": 0.36}, "400 °C": {"free_energy_of_reaction_eV": 0.98}, "900 °C": {"free_energy_of_reaction_eV": 1.78}}}}, {"cell": 3, "atoms_M_and_X": [15, 69], "chosen_for": "being typical", "outcome": "Once put beside the bond, the molecule falls apart with no barrier. It was let go from a structure that the potential had relaxed with the molecule held together, which is no minimum, and which r²SCAN+rVV10 at 400 eV puts about 1.8 eV over the free gas. M and X stay bonded in the products.", "over_the_free_gas_and_the_bare_film_eV": {"products": {"r²SCAN+rVV10": 0.33, "r²SCAN": 0.73, "rev-vdW-DF2": 0.41, "PBE0-D3(BJ)": 0.25}}, "r²SCAN+rVV10": {"zero-point_energies_to_add_eV": {"products": 0.15}, "bare_film": {"M's_neighbours_Å": "O 1.96, O 1.97, O 2.10, N 2.16, N 2.26, O 2.38", "X's_neighbours_Å": "Hf 1.93, Hf 1.97", "angles_at_X_from_M_degrees": [132], "distances_Å": {"M–X": 1.97}, "Bader_charges": {"M": 2.56, "X": -1.23}, "gap_at_Γ_eV": {"r²SCAN+rVV10": 3.23, "PBE0-D3(BJ)": 4.96}}, "products": {"distances_Å": {"M–X": 2.17, "M–Y": 2.74, "Y–H": 3.17, "X–H": 1.0}, "Bader_charges": {"M": 2.57, "X": -1.32, "Y": -0.67, "H": 0.65}, "Y's_neighbours_Å": "Hf 2.61, Hf 2.69, Hf 2.74", "other_bonds_changed": {"made": {"Hf–Cl(Y)": 2}}, "gap_at_Γ_eV": {"r²SCAN+rVV10": 3.26, "PBE0-D3(BJ)": 4.99}}, "atoms_about_M_in_the_products_Å": "Hf(M) 0.00 0.00 0.00; O -1.54 -0.68 -0.96; O 1.34 0.76 1.39; N -0.81 -0.45 1.95; O(X) 1.17 -1.24 -1.34; N -1.18 1.85 -0.40; O 0.93 1.35 -1.79; H(H) 0.60 -1.88 -1.85; Cl(Y) 1.15 -2.15 1.26; Si -0.64 1.81 -2.04; Hf 1.03 -0.46 3.25; Hf 3.15 -0.93 -1.63; N -0.67 -3.04 -2.74; O 2.31 -0.19 -3.46; O -0.17 -0.87 -4.43; N 3.55 -2.83 -0.66; Hf 3.84 -2.16 1.44; N 2.87 -1.64 3.26; Si -1.24 -2.12 -4.02; O 1.76 -4.58 0.67; O 1.69 -4.26 -1.98; Si 0.15 -4.49 -2.47", "rates": {"25 °C": {"free_energy_of_reaction_eV": 0.93}, "400 °C": {"free_energy_of_reaction_eV": 1.55}, "900 °C": {"free_energy_of_reaction_eV": 2.35}}}}, {"cell": 3, "atoms_M_and_X": [17, 57], "chosen_for": "a low top", "outcome": "The path has one saddle. The barrier counts from another minimum of the molecule's, which lies 0.06 eV under the path's start. M and X stay bonded in the products.", "over_the_free_gas_and_the_bare_film_eV": {"before the top": {"r²SCAN+rVV10": 0.13, "r²SCAN": 0.5, "rev-vdW-DF2": 0.28, "PBE0-D3(BJ)": 0.14}, "top": {"r²SCAN+rVV10": 0.21, "r²SCAN": 0.58, "rev-vdW-DF2": 0.36, "PBE0-D3(BJ)": 0.21}, "products": {"r²SCAN+rVV10": 0.0, "r²SCAN": 0.38, "rev-vdW-DF2": 0.17, "PBE0-D3(BJ)": 0.04}}, "barrier_eV": {"r²SCAN+rVV10": 0.08, "r²SCAN": 0.08, "rev-vdW-DF2": 0.08, "PBE0-D3(BJ)": 0.08}, "r²SCAN+rVV10": {"zero-point_energies_to_add_eV": {"before the top": 0.07, "top": 0.03, "products": 0.13}, "top's_imaginary_wavenumber_with_the_rest_of_the_film_held_per_cm": 240, "bare_film": {"M's_neighbours_Å": "O 1.89, O 2.02, O 2.11, N 2.12, N 2.17", "X's_neighbours_Å": "Si 1.59, Hf 2.02", "angles_at_X_from_M_degrees": [104], "distances_Å": {"M–X": 2.02}, "Bader_charges": {"M": 2.54, "X": -1.48}, "gap_at_Γ_eV": {"r²SCAN+rVV10": 3.23, "PBE0-D3(BJ)": 4.96}}, "before the top": {"distances_Å": {"M–X": 2.03, "M–Y": 3.15, "Y–H": 1.3, "X–H": 2.66}, "Bader_charges": {"M": 2.53, "X": -1.49, "Y": -0.36, "H": 0.37}, "Y's_neighbours_Å": "H 1.30, Hf 3.15", "gap_at_Γ_eV": {"r²SCAN+rVV10": 3.24, "PBE0-D3(BJ)": 4.97}}, "top": {"distances_Å": {"M–X": 2.06, "M–Y": 3.03, "Y–H": 1.3, "X–H": 1.96}, "Bader_charges": {"M": 2.53, "X": -1.5, "Y": -0.38, "H": 0.39}, "gap_at_Γ_eV": {"r²SCAN+rVV10": 3.24, "PBE0-D3(BJ)": 4.97}}, "products": {"distances_Å": {"M–X": 2.2, "M–Y": 2.64, "Y–H": 2.02, "X–H": 1.0}, "Bader_charges": {"M": 2.52, "X": -1.49, "Y": -0.71, "H": 0.67}, "Y's_neighbours_Å": "Hf 2.64", "gap_at_Γ_eV": {"r²SCAN+rVV10": 3.25, "PBE0-D3(BJ)": 4.99}}, "atoms_about_M_at_the_top_Å": "Hf(M) 0.00 0.00 0.00; O 0.39 -1.71 -0.67; O(X) -0.84 0.19 1.87; O -1.99 0.47 -0.46; N 1.63 1.18 0.70; N 0.21 1.11 -1.85; Si -1.18 1.74 1.96; O -0.97 2.66 0.60; H(H) 0.10 -1.33 2.66; Cl(Y) 1.06 -1.96 2.06; O -2.84 1.84 2.09; O -0.39 2.46 3.15; O 1.85 0.80 3.56; O -2.30 -2.80 2.80; O -1.03 -1.51 4.66; O 2.59 -2.43 4.37", "rates": {"25 °C": {"log10_prefactor_per_s": 13.4, "log10_rate_once_there_per_s": 12.1, "log10_rate_at_1_bar_per_s": 1.5, "its_range_over_the_methods": [-4.7, 1.5], "free_energy_of_reaction_eV": 0.56}, "400 °C": {"log10_prefactor_per_s": 13.3, "log10_rate_once_there_per_s": 12.7, "log10_rate_at_1_bar_per_s": 4.0, "its_range_over_the_methods": [1.2, 4.0], "free_energy_of_reaction_eV": 1.13}, "900 °C": {"log10_prefactor_per_s": 13.3, "log10_rate_once_there_per_s": 12.9, "log10_rate_at_1_bar_per_s": 5.0, "its_range_over_the_methods": [3.4, 5.0], "free_energy_of_reaction_eV": 1.87}}}}], "run_times": ["r²SCAN+rVV10 relaxation of the film alone, in VASP, 3 runs (110 atoms): 228 to 423 s each on 16 vCPUs (AMD EPYC, Intel Xeon).", "a search for the reaction's paths with the learned potential PET-MAD and D3(BJ), 3 runs (112 atoms): 6,234 to 8,912 s each on 8 vCPUs (Intel Xeon).", "r²SCAN+rVV10 search for the saddle and its two sides, in VASP, with the learned potential PET-MAD choosing the steps, 6 runs (112 atoms): 660 to 22,207 s each on 16 vCPUs (AMD EPYC, Intel Xeon).", "r²SCAN+rVV10 relaxation of the products, in VASP, with the learned potential PET-MAD choosing the steps, 7 runs (112 atoms): 214 to 570 s each on 16 vCPUs (AMD EPYC, Intel Xeon).", "single points in r²SCAN+rVV10, then rev-vdW-DF2, then r²SCAN, then PBE0-D3(BJ), in VASP, 13 runs (2 to 112 atoms): 176 to 4,137 s each on 16 vCPUs (AMD EPYC, Intel Xeon).", "r²SCAN+rVV10 vibrations of the reacting atoms, by finite differences, in VASP, 16 runs (110 to 112 atoms): 667 to 2,149 s each on 16 vCPUs (AMD EPYC, Intel Xeon).", "r²SCAN+rVV10 single points with no spin, opposed spins and as a triplet, in VASP, 8 runs (112 atoms): 974 to 2,897 s each on 16 vCPUs (AMD EPYC, Intel Xeon).", "r²SCAN+rVV10 relaxation of the film once the gas is taken out, in VASP, with the learned potential PET-MAD choosing the steps, 7 runs (110 atoms): 337 to 928 s each on 16 vCPUs (AMD EPYC).", "r²SCAN+rVV10 relaxation and vibrations of the free gas, in VASP (2 atoms): 303 s on 16 vCPUs (Intel Xeon)."]}